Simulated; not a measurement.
{"formula": "Zn3MnSe4", "space_group": "P-43m", "property": "relaxed structure and formation energy", "method": {"name": "r²SCAN", "program": "dft", "known_error": "On compounds other than oxides and halides in our tests, it missed measured formation enthalpies by 0.06 eV per atom and volumes by 1.6% on average. Its competing phases and elements may have used any of our builds. Put on one zero, their energies agreed within 0.13 meV per atom in nine of ten, but about one magnetic run in fifty ended in another state."}, "notes": ["A learned potential took the relaxation's first steps, and DFT finished it. No distortion of lower symmetry was looked for, except any that an order of spins or orbitals brings, so the crystal may be unstable against one.", "The hull is built from a list of measured and predicted phases of these elements, in the same method. Most of those were relaxed by a learned potential and then loosely by DFT, which in a few left the potential's cell as it was.", "In our tests the cohesive energies of 22 transition metals missed by 0.4 eV per atom on average, and a compound carries its elements' errors in proportion.", "The formation energy is relative to hcp Zn, antiferromagnetic δ-Mn (lower in r²SCAN than its usual form) and trigonal Se.", "Its gap is called direct or indirect in the zone of the magnetic cell, which is twice as large as the crystal's primitive cell and folds its bands.", "r²SCAN can choose the wrong magnetic order, or give one to a crystal that really has none."], "caution": "Some of these results are doubtful; see the notes after them.", "structure": {"cell": {"a": 5.719}, "sites": [["Zn", "3c", 0, 0.5, 0.5], ["Mn", "1a", 0, 0, 0], ["Se", "4e", 0.2545, 0.2545, 0.2545]], "relaxed_in": "r²SCAN", "before_relaxation": {"source": "a calculated one, made by putting other elements into a structure from the Materials Project or the Crystallography Open Database and relaxing it with the learned potential PET-OMat", "space_group": "P-43m", "cell": {"a": 5.774}, "sites": [["Zn", "3c", 0, 0.5, 0.5], ["Mn", "1a", 0, 0, 0], ["Se", "4e", 0.2527, 0.2527, 0.2527]]}}, "values": {"formation_energy_eV_per_atom": -0.86, "energy_above_hull_meV_per_atom": 13, "cohesive_energy_eV_per_atom": 3.08, "band_gap_eV": 1.76, "gap_is_direct": false, "least_direct_gap_eV": 1.77, "density_g_per_cm3": 5.03, "volume_Å3_per_atom": 23.39, "magnetic_order": "antiferromagnetic", "kind_of_order_is_decided_in_this_method": true, "net_moment_μB_per_formula_unit": 0.0, "dimensions_of_bonding": 3, "is_polar": false, "nearest_neighbours_Å": {"Zn–Se": 2.46, "Mn–Se": 2.52}, "neighbours": {"Zn": "4 Se at 2.46 Å [ZnSe₄ tetrahedron]", "Mn": "4 Se at 2.52 Å [MnSe₄ tetrahedron]", "Se": "3 Zn at 2.46 Å and 1 Mn at 2.52 Å"}, "lowest_mixture_of_other_formulas": [{"formula": "ZnSe", "space_group": "F-43m", "share_of_atoms": 0.75, "formation_energy_eV_per_atom": -0.851, "structure_is_from": "the Materials Project"}, {"formula": "MnSe", "space_group": "F-43m", "share_of_atoms": 0.25, "formation_energy_eV_per_atom": -0.94, "structure_is_from": "the Materials Project"}], "energy_above_that_mixture_meV_per_atom": 13}, "notes_on_the_results": {"notes": ["Through its 4 Se, Zn shares corners with 8 Zn (Zn–Se–Zn 110°) and 4 Mn. Through its 4 Se, Mn shares corners with 12 Zn.", "The MnSe in the mixture lies 40 meV per atom below its usual form, which is in space group Fm-3m (COD 1541251).", "Another structure of this formula, one built by analogy with a form of MgZn₃Se₄, in space group I-42m, lies 1 meV per atom below the crystal, which counts as a tie, and has nearly the same volume.", "Without a U, the gap in r²SCAN of a compound with moments on an open d shell can be several times too narrow."]}, "run_times": {"relaxation_and_ground_state": ["r²SCAN single point, 3 runs (spin-polarised): from 11 s (8 atoms, 54 k-points) to 62 s (16 atoms, 128 k-points) on 4 vCPUs (Intel Xeon), summing to 91 s.", "r²SCAN relaxation (8 atoms, 54 k-points, spin-polarised, 5 steps): 17 s on 4 vCPUs (Intel Xeon Platinum 8488C).", "r²SCAN single point, 5 runs (spin-polarised, light settings): from 8 s (8 atoms, 54 k-points) to 15 s (16 atoms, 32 k-points) on 4 vCPUs (AMD EPYC), summing to 58 s.", "r²SCAN single point (16 atoms, 128 k-points, spin-polarised): 15 s on 16 vCPUs (AMD EPYC).", "r²SCAN single point with band energies, 2 runs (16 atoms, 128 k-points, spin-polarised): 45 s (bands at 25 k-points) and 2.2 min (bands at 58 k-points) on 4 vCPUs (Intel Xeon).", "Together these used 27 vCPU-minutes."]}}